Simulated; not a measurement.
{"formula": "Ti2MoGe2", "space_group": "P4/mbm", "property": "Bader charges", "method": {"name": "r²SCAN, with Bader's analysis of the density", "program": "our DFT code", "known_error": "In our tests on over 100 crystals, our DFT code's and VASP's mean charges of an element differed by 0.01 e in the median, and by about 0.3 e at most, in perchlorates, where our DFT code's match a calculation with all the electrons."}, "notes": ["A Bader charge is not an oxidation state: in a salt it's usually smaller, and in an alloy it also counts how the atoms share the space.", "Our own script averages the atoms' charges, and gives any maximum of the density on a bond between two like atoms of a non-metal or metalloid to those atoms.", "Electrons between the atoms, as in an electride, count as an atom's unless the density has a maximum there."], "values": {"mean_charges_e": {"Ti": 1.31, "Mo": -0.17, "Ge": -1.23}, "mean_basin_volumes_Å3": {"Ti": 10.5, "Mo": 19.5, "Ge": 18.7}}, "structure": {"cell": {"a": 6.64, "c": 3.528}, "sites": [["Ti", "4g", 0.1708, 0.6708, 0], ["Mo", "2b", 0, 0, 0.5], ["Ge", "4h", 0.3674, 0.8674, 0.5]], "relaxed_in": "r²SCAN", "starting_structure": "a calculated one from the Open Quantum Materials Database"}, "ground_state": {"method": "r²SCAN", "program": "our DFT code", "energy_above_hull_meV_per_atom": 0, "magnetic_order": "none"}, "run_times": {"this_property": ["Our DFT code, r²SCAN single point with Bader charges (10 atoms, 576 k-points): 36 s on 4 vCPUs (AMD EPYC)."]}}